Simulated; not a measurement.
{"formula": "Sr2AgAuAs2", "space_group": "P-6m2", "property": "relaxed structure and formation energy", "method": {"name": "r²SCAN+rVV10", "program": "dft"}, "notes": ["A learned potential took the relaxation's first steps, and DFT finished it. No distortion of lower symmetry was looked for, except any that an order of spins or orbitals brings, so the crystal may be unstable against one.", "The values with spin–orbit coupling rest on a further run, with no atom moved. All the others leave it out.", "The hull is built from a list of measured and predicted phases of these elements, in the same method. Most of those were relaxed by a learned potential and then loosely by DFT, which in a few left the potential's cell as it was.", "In our tests the cohesive energies of 22 transition metals missed by 0.4 eV per atom on average, and a compound carries its elements' errors in proportion.", "A label such as As1 counts that element's sites, in the structure's order.", "Our list of phases has no other structure of this formula, so none was compared."], "caution": "Some of these results are doubtful; see the notes after them.", "structure": {"cell": {"a": 4.493, "c": 8.368}, "sites": [["Sr", "2g", 0, 0, 0.2505], ["Ag", "1c", "1/3", "2/3", 0], ["Au", "1f", "2/3", "1/3", 0.5], ["As", "1d", "1/3", "2/3", 0.5], ["As", "1e", "2/3", "1/3", 0]], "relaxed_in": "r²SCAN+rVV10", "before_relaxation": {"source": "a calculated one from the Open Quantum Materials Database", "space_group": "P-6m2", "cell": {"a": 4.544, "c": 8.467}, "sites": [["Sr", "2g", 0, 0, 0.2501], ["Ag", "1c", "1/3", "2/3", 0], ["Au", "1f", "2/3", "1/3", 0.5], ["As", "1d", "1/3", "2/3", 0.5], ["As", "1e", "2/3", "1/3", 0]]}}, "values": {"formation_energy_eV_per_atom": -0.987, "energy_above_hull_meV_per_atom": 1, "cohesive_energy_eV_per_atom": 3.82, "band_gap_eV": 0.0, "states_at_fermi_level_per_eV_per_atom": 0.019, "unenhanced_sommerfeld_coefficient_mJ_per_K2_per_mol_of_atoms": 0.04, "density_g_per_cm3": 7.15, "volume_Å3_per_atom": 24.38, "magnetic_order": "none", "formation_energy_with_spin_orbit_eV_per_atom": -0.989, "band_gap_with_spin_orbit_eV": 0.0, "states_at_fermi_level_with_spin_orbit_per_eV_per_atom": 0.017, "dimensions_of_bonding": 3, "is_polar": false, "nearest_neighbours_Å": {"Ag–As": 2.59, "Au–As": 2.59, "Sr–Au": 3.33}, "neighbours": {"Sr": "3 Au at 3.33 Å, 6 As (3 at 3.33 and 3 at 3.34 Å) and 3 Ag at 3.34 Å [SrAs₆ octahedron, angles 85 to 95°]", "Ag": "3 As at 2.59 Å and 6 Sr at 3.34 Å [AgAs₃ trigonal plane]", "Au": "3 As at 2.59 Å and 6 Sr at 3.33 Å [AuAs₃ trigonal plane]", "As1": "3 Au at 2.59 Å and 6 Sr at 3.33 Å", "As2": "3 Ag at 2.59 Å and 6 Sr at 3.34 Å"}, "lowest_mixture_of_other_formulas": [{"formula": "SrAgAs", "space_group": "P6_3/mmc", "share_of_atoms": 0.5, "formation_energy_eV_per_atom": -0.923, "structure_is_from": "the Materials Project"}, {"formula": "SrAuAs", "space_group": "P6_3/mmc", "share_of_atoms": 0.5, "formation_energy_eV_per_atom": -1.053, "structure_is_from": "the Materials Project"}], "energy_above_that_mixture_meV_per_atom": 1}, "notes_on_the_results": {"notes": ["The states at the Fermi level are averaged over about 0.1 eV. The mesh of k-points doesn't resolve so few, so they and the Sommerfeld coefficient are only rough.", "Through its 6 As, Sr shares faces with 2 Sr, edges with 6 Sr, 3 Ag and 3 Au, and corners with 12 Sr (Sr–As–Sr 134°), 3 Ag and 3 Au. Through its 3 As, Ag shares edges with 6 Sr, and corners with 6 Sr and 6 Ag (Ag–As–Ag 120°). Through its 3 As, Au shares edges with 6 Sr, and corners with 6 Sr and 6 Au (Au–As–Au 120°).", "The formation energy is relative to fcc Sr (ferromagnetic in r²SCAN+rVV10, unlike the real metal; the moments lower that metal by about 8 meV per Sr atom), fcc Ag, fcc Au and grey As.", "No lower state came from starting with parallel spins.", "It has no gap, as the valence and conduction bands overlap, by at least 0.40 eV.", "With spin–orbit coupling it has no gap, as the valence and conduction bands overlap by at least 0.29 eV. Without it there is none, as they overlap by at least 0.40 eV. The two overlaps come from different k-points, so a change in them needn't all be the coupling's."], "on_the_method": {"known_error": "On compounds with a large volume per atom in our tests, it missed measured formation enthalpies by 0.06 eV per atom and volumes by 1.7% on average. Its competing phases and elements may have used any of our builds. Put on one zero, their energies agreed within 0.13 meV per atom in nine of ten, but about one magnetic run in fifty ended in another state."}}, "run_times": {"relaxation_and_ground_state": ["The learned potential PET-MAD, first guess at the structure, which DFT may not use (6 atoms): 12 s on 4 vCPUs (AMD EPYC).", "r²SCAN+rVV10 single point, 5 runs (6 atoms): from 8 s (75 k-points, spin-polarised) to 23 s (320 k-points, spin-polarised, light settings) on 4 vCPUs (AMD EPYC), summing to 73 s.", "r²SCAN+rVV10 relaxation (6 atoms, 320 k-points, 5 steps): 19 s on 4 vCPUs (AMD EPYC).", "r²SCAN+rVV10 single point with band energies, 2 runs (6 atoms, 405 k-points): 12 s (bands at 147 k-points) and 13 s (bands at 412 k-points) on 16 vCPUs (AMD EPYC).", "r²SCAN+rVV10 single point with band energies (6 atoms, 405 k-points, bands at 6 k-points): 14 s on 4 vCPUs (AMD EPYC).", "r²SCAN+rVV10 single point with density of states (6 atoms, 196 k-points, 1,568-point k-mesh for the density of states): 18 s on 4 vCPUs (AMD EPYC).", "r²SCAN+rVV10+SOC single point with density of states (6 atoms, 196 k-points, 1,568-point k-mesh for the density of states): 18 s on 16 vCPUs (AMD EPYC).", "r²SCAN+rVV10+SOC single point with band energies (6 atoms, 196 k-points, bands at 8 k-points): 9 s on 16 vCPUs (AMD EPYC).", "Together these used 23 vCPU-minutes."]}}